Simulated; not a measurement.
{"formula": "Ti2V11", "space_group": "R-3m", "property": "magnetocrystalline anisotropy and orbital moments", "method": {"name": "r²SCAN with spin–orbit coupling, in the projected form, by second variation, summed by tetrahedra", "program": "dft", "known_error": "On 20 ferromagnetic metals in our tests, given their measured structures and orders, it had the measured easy direction for 16 and the anisotropy constant within a factor of two for 10, but another order can reverse its sign. r²SCAN has no unique form for spins that can tilt. On 60 random magnets with small cells, in the DFT code but with smearing, older PAW data and coarser k-meshes, the spin–orbit part in its multicollinear form, which we trust less, differed from the projected form's by a median of 21%, and had the other sign for 6. In the projected form, second variation came within 10% of self-consistent runs for 56 of the 58 of those that had both."}, "notes": ["The anisotropy is for 0 K, and includes the dipolar energy. We haven't tested the orbital moments against measurements.", "The remaining notes are on the crystal's structure and ground state.", "r²SCAN can give a metal moments that are too large, or that the real one lacks, and can choose the wrong order."], "values": {"anisotropy_constant_MJ_per_m3": 0.017, "anisotropy_energy_meV_per_magnetic_atom": 0.005, "easy_axis": "c", "direction_is_clear_of_the_k_point_error": true, "spin_magnetisation_T": 0.11, "orbital_moments_μB": {"spins along c": {"Ti": -0.003, "V1": -0.004, "V2": -0.022, "V3": -0.015, "V4": -0.003}, "spins along a": {"Ti": -0.002, "V1": -0.004, "V2": -0.021, "V3": -0.017, "V4": -0.001}}}, "structure": {"cell": {"a": 4.857, "c": 27.381}, "sites": [["Ti", "6c", 0, 0, 0.3519], ["V", "3a", 0, 0, 0], ["V", "6c", 0, 0, 0.1674], ["V", "6c", 0, 0, 0.4575], ["V", "18h", 0.1658, 0.8342, 0.7451]], "relaxed_in": "r²SCAN", "starting_structure": "a calculated one from the Open Quantum Materials Database"}, "ground_state": {"method": "r²SCAN", "program": "dft", "energy_above_hull_meV_per_atom": null, "magnetic_order": "ferrimagnetic"}, "notes_on_the_results": {"notes": ["In the calculated order, spins are parallel out to 2.80 Å, and opposed in all of the V2–V3 pairs at 3.03 Å and in all at 3.04 Å. An element's sites are numbered as they come in the structure. The real crystal's pattern can be another.", "Spin–orbit coupling is added to the collinear state by second variation. In r²SCAN the spin moments within atomic spheres are Ti 0.16, V1 −0.17, V2 −1.32, V3 1.24, V4 0.13 μB.", "The easy axis is c. Spins at right angles to it, along a, cost 0.0050 meV per magnetic atom more, so K = 0.0172 MJ/m³, to within about 0.0008 from the k-points and how they are summed.", "In meV per magnetic atom, the energy along a less that along c is made of −0.0015 from spin–orbit coupling in second variation with smearing, −0.0005 from removing the smearing and +0.0070 from the dipolar fields between the atoms (without a sample's shape). Half the change in each element's spin–orbit energy is Ti −0.0003, V −0.0012. That splits what two elements cause together equally between them, and would add up to the first part if second order were exact.", "Orbital moments are means over a site's atoms, projected on orthogonalised (Löwdin) atomic orbitals, in second variation, and positive where parallel to the atom's spin.", "The anisotropy field 2|K|/M would be 0.40 T and the hardness 1.36, but no field, magnetic hardness or energy product is given as a value where μ₀M is under 0.2 T.", "The dipolar part is summed over the spin density of the run without spin–orbit coupling. It leaves out each atom's field on itself, taking an atom to be all the points that lie nearest to it. With touching spheres as the atoms, it would be +0.0060 meV per magnetic atom, in place of +0.0070.", "In its projected form, r²SCAN sees the spin density only along the direction that is being tested, so a tilt of the spins away from that direction has no exchange field.", "The finest k-mesh has 2,048 points. The directions' energies are summed on it by tetrahedra, which have no smearing but converge more slowly with the k-mesh. The density, the spin and orbital moments and the elements' shares have a Gaussian smearing of 0.1 eV. The PAW data and the cutoff, of 429 eV, are the defaults of the DFT code.", "The remaining notes are on the crystal's structure and ground state.", "The energy above the hull isn't given."]}, "run_times": {"this_property": ["r²SCAN single point (13 atoms, 256 k-points, spin-polarised): 92 s on 4 vCPUs (Intel Xeon).", "NumPy and SciPy, dipolar sum over the spin density: 12 s on 4 vCPUs (Intel Xeon).", "r²SCAN single point with force-theorem magnetic anisotropy, continued from the converged state (13 atoms, 256 k-points, 2,048-point k-mesh for the non-self-consistent bands, spin-polarised): 8.7 min on 4 vCPUs (Intel Xeon).", "Together these used 42 vCPU-minutes."]}}